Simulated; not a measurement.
{"formula": "Cs2AgNiCl6", "space_group": "I4/mmm", "property": "magnetic ground state among collinear orders", "method": {"name": "r²SCAN+U+rVV10 (U = 2.4 eV on Ni)", "program": "dft", "known_error": "On oxides and halides with a U in our tests, it told rightly whether a magnet has a net moment or is an antiferromagnet in 158 of 184, missed measured ordered moments by 0.3 μB on average, and gave an order to 10 of 11 that really have none. Its competing phases and elements may have used any of our builds. Put on one zero, their energies agreed within 0.13 meV per atom in nine of ten, but about one magnetic run in fifty ended in another state."}, "notes": ["The moments are spins alone, and a site's is that within a sphere whose radius is about 0.4 of its atom's shortest bond.", "A label such as Cl2 counts that element's sites, in the structure's order.", "The polarisation is averaged over about 0.1 eV."], "caution": "Some of these results are doubtful; see the notes after them.", "values": {"magnetic_order": "ferrimagnetic", "kind_of_order_is_decided_in_this_method": false, "net_moment_μB_per_formula_unit": 1.0, "magnetisation_T": 0.046, "site_moments_μB": {"Ag": -0.28, "Ni": 1.56, "Cl2": -0.06}, "spin_polarisation_at_fermi_level_percent": 100, "whole_band_gap_of_the_insulating_spin_eV": 2.25, "list_of_orders": [{"order": "parallel spins on Ni with Ag opposed", "energy_meV_per_magnetic_atom": 0}, {"order": "spins opposed in 1/4 of the Ni–Ni pairs at 7.08 Å and half at 7.10 Å", "energy_meV_per_magnetic_atom": 47}, {"order": "spins opposed in half of the Ni–Ni pairs at 7.08 Å and all at 7.10 Å", "energy_meV_per_magnetic_atom": 98}, {"order": "spins opposed in all of the Ni–Ni pairs at 7.08 Å and none at 7.10 Å", "energy_meV_per_magnetic_atom": 140}]}, "structure": {"cell": {"a": 7.018, "c": 10.379}, "sites": [["Cs", "4d", 0, 0.5, 0.25], ["Ag", "2a", 0, 0, 0], ["Ni", "2b", 0, 0, 0.5], ["Cl", "4e", 0, 0, 0.2774], ["Cl", "8h", 0.252, 0.252, 0]], "relaxed_in": "r²SCAN+U+rVV10 (U = 2.4 eV on Ni)", "starting_structure": "a calculated one from the Alexandria database"}, "ground_state": {"method": "r²SCAN+U+rVV10", "program": "dft", "energy_above_hull_meV_per_atom": 48}, "notes_on_the_results": {"notes": ["By their coarse meshes of k-points, the list's energies can be several meV off.", "The magnetic order is undecided, since the lowest states are too close to rank with confidence. One of them has opposed spins and no net moment, and the values are for another. The pairs that Cl bridges at over 140° are Ag–Cl–Ni at 4.96 Å (180°) and 5.19 Å (180°), all opposed.", "This is the lowest state found from nine collinear starts. The list's distances and energies, per Ni, are from rougher runs with fewer k-points, on the structure to which parallel spins first relaxed. With the two compared states relaxed and with the full k-points, the best other state whose large spins aren't parallel lies 2.5 meV per Ni higher. The best other state turns over less often than the simplest orders do, as with two layers up and two down, or unevenly, as with one spin in four. Against parallel spins, the lowest of the simplest lies at +98 meV per Ni in the rougher runs. The list leaves out further states, from +157 up.", "Parallel spins gain 15.7 meV per Ni by a distortion that changes the crystal's symmetry, to which an opposed order led, and the comparison allows for that.", "The electrons with a U may settle in several states, and this is the lowest that a search found in this cell.", "It is a half-metal, with its gap in the minority spin.", "The crystal comes out as a metal with its U, which suits insulators: a U favours moments, and an order of charges or orbitals that would open a gap can be missed."]}}